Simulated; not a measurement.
{"formula": "Ca2SiO4", "space_group": "C2", "property": "electric field gradients and quadrupole couplings", "method": {"name": "r²SCAN", "program": "dft", "known_error": "In our tests on 74 crystals, 83 quadrupole couplings of various elements lay typically 10% from the measured ones, and within 25% four times in five, though small ones can be far off."}, "notes": ["The gradients are for atoms at rest. Vzz is the tensor's principal value of largest size. A coupling is the size of eQVzz/h, for the isotope's tabulated quadrupole moment Q (Stone, IAEA, INDC(NDS)-0833, 2021). A site's number counts its element's sites in the structure's order.", "The remaining notes are on the crystal's structure and ground state.", "The gap in r²SCAN is typically 20 to 30% too narrow, by our tests."], "caution": "Some of these results are doubtful; see the notes after them.", "structure": {"cell": {"a": 10.011, "b": 5.219, "c": 6.976, "beta": 93.97}, "sites": [["Ca", "2a", 0, 0, 0], ["Ca", "2b", 0, 0.0497, 0.5], ["Ca", "4c", 0.161, 0.4916, 0.1952], ["Si", "4c", 0.1695, 0.5142, 0.712], ["O", "4c", 0.0841, 0.3521, 0.8623], ["O", "4c", 0.1279, 0.8147, 0.7477], ["O", "4c", 0.1389, 0.409, 0.4973], ["O", "4c", 0.17, 0.971, 0.2242]], "relaxed_in": "r²SCAN", "starting_structure": "a calculated one from the Alexandria database"}, "values": {"sites": {"Ca1": {"Vzz_1e21_V_per_m2": 4.08, "asymmetry": 0.71, "isotope": "43Ca", "quadrupole_coupling_size_MHz": 4.03, "highest_NQR_line_MHz": 0.816}, "Ca2": {"Vzz_1e21_V_per_m2": 2.66, "asymmetry": 0.09, "isotope": "43Ca", "quadrupole_coupling_size_MHz": 2.62, "highest_NQR_line_MHz": 0.561}, "Ca3": {"Vzz_1e21_V_per_m2": -3.15, "asymmetry": 0.63, "isotope": "43Ca", "quadrupole_coupling_size_MHz": 3.11, "highest_NQR_line_MHz": 0.638}, "Si": {"Vzz_1e21_V_per_m2": -1.81, "asymmetry": 0.06}, "O1": {"Vzz_1e21_V_per_m2": 2.67, "asymmetry": 0.82, "Vzz_axis": "towards a neighbouring Si", "isotope": "17O", "quadrupole_coupling_size_MHz": 1.66, "highest_NQR_line_MHz": 0.451}, "O2": {"Vzz_1e21_V_per_m2": 3.84, "asymmetry": 0.5, "Vzz_axis": "towards a neighbouring Si", "isotope": "17O", "quadrupole_coupling_size_MHz": 2.38, "highest_NQR_line_MHz": 0.682}, "O3": {"Vzz_1e21_V_per_m2": 4.45, "asymmetry": 0.74, "Vzz_axis": "towards a neighbouring Si", "isotope": "17O", "quadrupole_coupling_size_MHz": 2.76, "highest_NQR_line_MHz": 0.761}, "O4": {"Vzz_1e21_V_per_m2": 3.56, "asymmetry": 0.63, "Vzz_axis": "at 12° to its shortest bond (to Si)", "isotope": "17O", "quadrupole_coupling_size_MHz": 2.2, "highest_NQR_line_MHz": 0.619}}}, "ground_state": {"method": "r²SCAN", "program": "dft", "energy_above_hull_meV_per_atom": 83, "magnetic_order": "none"}, "notes_on_the_results": {"notes": ["By Löwdin's projections, O2's p orbital along the axis of Vzz holds 1.64 electrons, and the two across it 1.75 each on average; O3's p orbital along the axis of Vzz holds 1.64 electrons, and the two across it 1.75 each on average; O4's p orbital along the axis of Vzz holds 1.65 electrons, and the two across it 1.75 each on average. These counts move charge from anions to cations, so they compare only between sites with like neighbours, and to about 0.03 electron. In our tests an imbalance of under 0.2 electron followed the gradient poorly.", "Where the asymmetry is near 1, Vzz's sign and axis say little.", "The remaining notes are on the crystal's structure and ground state.", "The crystal lies 83 meV per atom above another structure of this formula, a measured one (COD 9014595) in space group Pnma."]}, "run_times": {"this_property": ["r²SCAN single point with electric field gradients (14 atoms, 240 k-points): 8 s on 16 vCPUs (Intel Xeon).", "r²SCAN single point (14 atoms, 240 k-points): 14 s on 16 vCPUs (Intel Xeon).", "Together these used 5.9 vCPU-minutes."]}}